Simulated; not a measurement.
{"material": "amorphous Si₆₅N₁₈O₉C₈ at 2.671 g/cm³", "family": "covalent amorphous films", "design": {"base": "Si", "second": "N", "second_percent": 18, "third": "C", "third_percent": 8, "fourth": "O", "fourth_percent": 9, "packing": 104}, "nominal_atomic_percent": {"C": 8.0, "N": 18.0, "O": 9.0, "Si": 65.0}, "method": "One cell of this glass, which learned potentials quenched from the melt and DFT then relaxed. One cell's values scatter about the glass's. Springs hindered gas molecules from forming while it was hot, and where there is Si they also hinder any O from bonding to C or H. The density is an input. So fast a quench leaves far more dangling bonds than a real film has, and the composition may really crystallise or unmix. VASP then calculated the cells in r²SCAN+rVV10 at one k-point, without spin. A learned potential proposes how the ions follow a strain or a field, and directions in which it slides are pinned. That can leave one cell's modulus a fifth too high. The moduli are Voigt's averages, an upper bound. Neighbours are counted within 0.4 Å of the sum of their covalent radii but not across four-membered rings, and their means are over the atoms other than hydrogen. The mean bond length averages each kind of bond's median, and leaves out bonds to hydrogen. The formation energy is from the elements' crystals and molecules, with no correction. The electrons' responses are plain r²SCAN's. The spectrum is of independent electrons on a finer mesh, with the empty bands raised by HSE06's shift. The index is at 633 nm, from ε∞ in a finite field, with that spectrum's dispersion.", "check_against_measurements": {"summary": "Against measurements on deposited films, at their measured densities, this method's mean error, and its root-mean-square error in a change, were: Young's modulus 15% high and 31% (9 cases, and 4 with no value); index 31% high and 76% (10 cases, and 7 with no value); dielectric constant κ 4% low and 23% (13 cases, and 1 with no value). Over amorphous materials of all sorts, they were 1% high and 2% for 50 bond lengths, and 1% high and 13% for 53 coordination numbers. The index did no better than predicting no change. No formation energy or thermal conductivity was compared.", "properties": {"Young's modulus": {"bar": "missed, with an error in a change of 31%, against a bar of 22% and 143% for predicting no change", "least_change_taken_as_resolved": "37%"}, "dielectric constant κ": {"bar": "missed, with an error in a change of 23%, against a bar of 15% and 40% for predicting no change", "least_change_taken_as_resolved": "27%"}, "mean bond length": {"bar": "missed, with an error in a change of 2.7% among films, against a bar of 2% and 22% for predicting no change", "least_change_taken_as_resolved": "4%"}, "mean coordination number": {"bar": "missed, with an error in a change of 13% (15% among films), against a bar of 10% and 69% for predicting no change", "least_change_taken_as_resolved": "17%"}}, "failed": {"refractive index": "an error in a change of 76%, against a bar of 3.5% and 18% for predicting no change"}}, "atoms_in_the_cell": {"C": 8, "N": 18, "O": 9, "Si": 65}, "density_g_per_cm3": 2.671, "youngs_modulus_gpa": 166.463, "mean_coordination": 3.66, "mean_bond_length_angstrom": 2.038, "formation_energy_ev_per_atom": -0.522, "pressure_gpa": -0.654, "bulk_modulus_gpa": 105.059, "shear_modulus_gpa": 67.344, "hse06_gap_between_levels_at_gamma_ev": 0.548, "failures": ["It gave no response to a field. Its ε∞ was very uneven or far too large, as a level in the gap can make it, and is left out."], "structure_from_the_learned_potential": {"cubic_cell_side_angstrom": 11.295, "positions_angstrom": {"C": [[6.751, 4.79, 10.858], [7.682, 10.689, 0.014], [4.002, 4.386, 9.215], [6.902, 1.129, 4.147], [10.129, 10.846, 9.922], [9.212, 5.189, 1.428], [9.006, 2.452, 11.046], [6.701, 4.251, 2.712]], "N": [[4.323, 4.229, 0.98], [7.082, 10.269, 5.77], [5.411, 0.43, 9.999], [5.49, 1.04, 7.08], [9.562, 0.001, 4.429], [9.663, 0.052, 1.546], [9.942, 10.06, 7.152], [9.067, 2.379, 2.768], [0.36, 1.247, 2.909], [6.296, 2.133, 0.709], [4.583, 2.271, 2.979], [6.606, 5.431, 8.058], [7.561, 9.592, 8.538], [6.494, 2.769, 9.109], [4.63, 11.224, 4.484], [5.409, 11.024, 1.74], [7.654, 9.827, 2.98], [8.083, 0.882, 8.13]], "O": [[5.203, 6.674, 3.293], [6.223, 5.606, 5.381], [1.892, 4.561, 11.268], [5.347, 8.724, 7.097], [8.623, 5.191, 6.231], [7.629, 7.589, 6.61], [3.205, 2.036, 0.066], [1.987, 3.112, 2.101], [7.856, 6.603, 3.577]], "Si": [[3.143, 2.665, 8.67], [0.697, 9.138, 5.064], [7.715, 9.076, 10.228], [9.915, 5.432, 9.337], [4.158, 8.452, 5.965], [8.935, 10.719, 8.393], [5.374, 0.752, 3.149], [10.93, 8.761, 7.912], [6.949, 9.03, 7.012], [6.374, 1.129, 8.585], [7.693, 2.805, 3.746], [10.207, 8.301, 1.321], [6.64, 7.791, 0.625], [2.273, 10.65, 0.231], [10.028, 3.124, 9.573], [4.821, 5.038, 10.806], [7.485, 5.918, 9.501], [1.304, 5.931, 0.76], [0.697, 11.204, 9.873], [2.643, 4.673, 4.818], [2.797, 5.712, 8.521], [10.991, 6.199, 4.314], [0.077, 1.567, 6.869], [5.587, 4.01, 8.229], [10.651, 10.859, 5.758], [9.988, 0.894, 2.982], [4.534, 2.532, 6.73], [9.656, 3.331, 1.397], [4.702, 8.239, 3.689], [7.262, 6.0, 6.577], [3.679, 2.648, 4.487], [3.031, 7.907, 9.298], [2.461, 8.055, 0.33], [6.447, 5.758, 3.768], [0.95, 3.67, 6.221], [6.08, 9.442, 2.269], [8.584, 10.007, 1.545], [5.442, 3.232, 1.833], [2.82, 3.447, 0.752], [1.588, 0.028, 2.543], [2.495, 10.065, 6.17], [9.314, 6.541, 2.789], [0.524, 5.329, 7.896], [7.375, 5.39, 1.186], [0.659, 9.21, 2.774], [2.946, 6.455, 6.318], [5.945, 0.31, 5.604], [0.857, 2.064, 9.02], [7.912, 10.842, 4.348], [10.796, 3.936, 4.501], [1.762, 9.708, 8.361], [8.794, 3.618, 5.675], [9.146, 2.228, 7.577], [2.925, 0.402, 4.568], [0.417, 2.938, 2.537], [0.463, 7.132, 6.336], [10.056, 8.934, 10.234], [2.63, 8.046, 2.678], [9.191, 0.528, 11.217], [3.703, 0.899, 10.193], [4.633, 7.367, 10.865], [10.351, 6.114, 0.224], [6.16, 0.4, 0.303], [1.671, 5.977, 3.107], [7.159, 2.994, 10.72]]}}, "structure_relaxed_by_dft": {"cubic_cell_side_angstrom": 11.295, "positions_angstrom": {"C": [[6.765, 4.79, 10.852], [7.69, 10.709, 0.016], [4.007, 4.371, 9.216], [6.899, 1.125, 4.157], [10.117, 10.887, 9.889], [9.213, 5.173, 1.459], [9.021, 2.456, 11.041], [6.704, 4.256, 2.711]], "N": [[4.332, 4.242, 0.986], [7.086, 10.277, 5.783], [5.415, 0.445, 10.015], [5.469, 1.029, 7.077], [9.574, 0.016, 4.427], [9.682, 0.042, 1.538], [9.923, 10.071, 7.128], [9.06, 2.363, 2.759], [0.369, 1.257, 2.899], [6.299, 2.14, 0.709], [4.585, 2.27, 2.979], [6.593, 5.423, 8.028], [7.559, 9.603, 8.554], [6.496, 2.769, 9.105], [4.616, 11.23, 4.48], [5.426, 11.012, 1.752], [7.674, 9.825, 2.985], [8.074, 0.897, 8.109]], "O": [[5.202, 6.667, 3.276], [6.208, 5.602, 5.375], [1.922, 4.601, 11.255], [5.354, 8.725, 7.131], [8.617, 5.211, 6.215], [7.622, 7.597, 6.598], [3.2, 2.049, 0.07], [1.973, 3.139, 2.081], [7.848, 6.606, 3.596]], "Si": [[3.146, 2.663, 8.663], [0.721, 9.14, 5.071], [7.723, 9.08, 10.254], [9.854, 5.412, 9.353], [4.192, 8.431, 5.98], [8.926, 10.737, 8.382], [5.382, 0.748, 3.152], [10.869, 8.717, 7.887], [6.958, 9.039, 7.025], [6.362, 1.128, 8.584], [7.688, 2.812, 3.741], [10.202, 8.258, 1.315], [6.64, 7.838, 0.627], [2.248, 10.627, 0.209], [10.07, 3.115, 9.583], [4.848, 5.03, 10.805], [7.445, 6.015, 9.485], [1.286, 5.945, 0.755], [0.69, 11.181, 9.84], [2.646, 4.683, 4.832], [2.766, 5.673, 8.54], [11.009, 6.193, 4.348], [0.065, 1.578, 6.855], [5.605, 4.008, 8.213], [10.655, 10.872, 5.756], [9.992, 0.886, 2.969], [4.534, 2.525, 6.739], [9.645, 3.316, 1.387], [4.727, 8.222, 3.719], [7.245, 6.009, 6.57], [3.688, 2.644, 4.478], [3.041, 7.881, 9.289], [2.502, 8.078, 0.35], [6.435, 5.738, 3.765], [0.944, 3.687, 6.219], [6.086, 9.438, 2.305], [8.594, 10.001, 1.533], [5.451, 3.235, 1.834], [2.834, 3.474, 0.747], [1.585, 0.025, 2.551], [2.525, 10.043, 6.19], [9.32, 6.487, 2.851], [0.482, 5.298, 7.951], [7.378, 5.398, 1.177], [0.662, 9.191, 2.748], [2.926, 6.475, 6.329], [5.942, 0.314, 5.599], [0.872, 2.05, 9.019], [7.917, 10.848, 4.353], [10.769, 3.928, 4.494], [1.733, 9.652, 8.366], [8.765, 3.643, 5.668], [9.129, 2.246, 7.577], [2.913, 0.386, 4.58], [0.411, 2.944, 2.535], [0.479, 7.103, 6.357], [10.073, 8.963, 10.216], [2.645, 8.022, 2.713], [9.192, 0.547, 11.208], [3.705, 0.912, 10.198], [4.691, 7.383, 10.775], [10.345, 6.08, 0.242], [6.177, 0.407, 0.322], [1.662, 5.952, 3.102], [7.172, 3.006, 10.714]]}}, "run_times": ["melt and quenches on learned NEPs in LAMMPS, and an anneal on PET-MAD-S 1.6, 6 runs (100 atoms): 5,351 to 5,626 s each on 4 vCPUs (AMD EPYC).", "r²SCAN+rVV10 relaxation in VASP, 6 runs (100 atoms): 267 to 727 s each on 16 vCPUs (AMD EPYC, Intel Xeon).", "r²SCAN response to a field in VASP, 3 runs (100 atoms): 1,166 to 1,552 s each on 16 vCPUs (AMD EPYC, Intel Xeon).", "r²SCAN response to a field in VASP (again, by damped steps, as the Born charges had missed their sum rule) (100 atoms): 3,975 s on 16 vCPUs (Intel Xeon).", "r²SCAN+rVV10 force constants in VASP, 3 runs (100 atoms): 440 to 552 s each on 16 vCPUs (AMD EPYC, Intel Xeon).", "r²SCAN+rVV10 elastic constants in VASP, 6 runs (100 atoms): 774 to 1,257 s each on 16 vCPUs (AMD EPYC, Intel Xeon).", "HSE06 levels in VASP, 4 runs (100 atoms): 120 to 135 s each on 16 vCPUs (AMD EPYC).", "r²SCAN optical spectrum in VASP, 4 runs (100 atoms): 302 to 489 s each on 16 vCPUs (AMD EPYC).", "r²SCAN response to a field in VASP (again, by damped steps, as the Born charges had missed their sum rule), with no result: 11,747 s on 16 vCPUs (AMD EPYC).", "r²SCAN response to a field in VASP, with no result: 81 s on 16 vCPUs (AMD EPYC)."]}